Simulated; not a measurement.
{"formula": "Sr8Ga2Al", "space_group": "C2/m", "property": "plasma frequency and Fermi velocity", "method": {"name": "r²SCAN", "program": "The DFT code and BoltzTraP2 26.3.1", "known_error": "In our tests on 28 metals, its plasma frequencies missed the measured ones by 13% in the median and were mostly too high, most of all in the magnets Fe and FeSn, at 1.7 and 2.6 times the measured."}, "notes": ["BoltzTraP2 interpolated the bands from 1130 irreducible k-points. The sums over the Fermi surface are at 300 K, without spin–orbit coupling. The plasma frequency is Drude's, unscreened. All electrons are taken to have one mean free path λ, which isn't calculated. Correlations that make electrons heavier are left out.", "These are the figures of the magnetic order that is given, and can change much with that order."], "caution": "The crystal's structure or ground state is in some doubt; see the notes after the results.", "values": {"plasma_frequency_eV": 1.22, "rms_fermi_velocity_1e5_m_per_s": 2.75, "resistivity_times_mean_free_path_1e-16_ohm_m2": 99.0, "lowest_plasma_frequency_eV": 0.85, "highest_plasma_frequency_eV": 1.48, "resistivity_times_mean_free_path_along_best_axis_1e-16_ohm_m2": 67.7, "resistivity_times_mean_free_path_along_worst_axis_1e-16_ohm_m2": 191, "spin_polarisation_of_current_percent": 96}, "structure": {"cell": {"a": 20.053, "b": 5.68, "c": 7.958, "beta": 109.35}, "sites": [["Sr", "4i", 0.0976, 0, 0.4516], ["Sr", "4i", 0.1709, 0, 0.9637], ["Sr", "4i", 0.2987, 0, 0.6868], ["Sr", "4i", 0.4671, 0, 0.2079], ["Ga", "4i", 0.3175, 0, 0.3005], ["Al", "2a", 0, 0, 0]], "relaxed_in": "r²SCAN", "starting_structure": "a calculated one from the Alexandria database"}, "ground_state": {"method": "r²SCAN", "program": "dft", "energy_above_hull_meV_per_atom": 22, "magnetic_order": "ferromagnetic", "kind_of_order_is_decided_in_this_method": false}, "notes_on_the_results": {"notes": ["The plasma frequency is 1.48 eV at 10° from c, 1.23 along b and 0.85 at 10° from the normal to the bc plane, with a root mean square of 1.22.", "The resistivity times λ is 67.7 × 10⁻¹⁶ Ω m² at 7° from c, 97.0 along b and 191 at 7° from the normal to the bc plane, with a harmonic mean of 99.0.", "The mean plasma frequency is 1.20 eV for the majority spin and 0.18 eV for the minority spin, which add in squares. In these sums the two spins have 0.28 and 0.01 states per eV and atom, with root-mean-square velocities of 2.76 and 2.58 × 10⁵ m/s. With one relaxation time, the current's spin polarisation is 96%, in favour of the majority spin.", "The remaining notes are on the crystal's structure and ground state.", "The magnetic order is undecided, since the lowest states are too close to rank with confidence. DFT often gives a metal weak moments that the real one lacks, so this one's may not be real."]}, "run_times": {"this_property": ["r²SCAN single point with band energies, 7 runs (11 atoms, 240 k-points, spin-polarised): from 44 s (bands at 58 k-points) to 1.9 min (bands at 1,130 k-points) on 16 vCPUs (AMD EPYC), summing to 8.2 min.", "BoltzTraP2, band interpolation and Boltzmann transport, 4 runs (11 atoms): from 4 s (14 bands, 58 irreducible k-points) to 8 s (15 bands, 1,130 irreducible k-points) on 4 vCPUs (AMD EPYC), summing to 21 s.", "Together these used 2.2 vCPU-hours."]}}